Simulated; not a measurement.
{"formula": "TaNbAuZn", "space_group": "Cmm2", "property": "optical response and colour of a metal", "method": {"name": "r²SCAN", "program": "dft", "known_error": "In our tests on 21 metals, its reflectance near 633 nm missed the measured one by 4 percentage points in the median, but by 19 to 28 in copper, TiN and AuAl₂, and in an earlier test by 38 in VN."}, "notes": ["The spectrum is that of independent particles, without local fields or spin–orbit coupling. The free electrons' damping isn't calculated, but taken as 0.1 eV. The transitions between bands are smeared by 0.1 eV, and their lifetimes, which would smooth peaks and dips, are left out.", "A reflectance is a flat surface's at normal incidence, and the colour is that of its mirror reflection in daylight. They and ε are means over polarisations. The film is free-standing and has that mean ε, and the sunlight is AM1.5G. The sphere is far smaller than the wavelength, and a value for a range is a mean over photon energy.", "r²SCAN puts the filled d bands of Au too high, so any transitions from them begin too low, in a true metal by some tenths of an eV.", "The lowest plasmon is taken as the first energy at which ε₁ rises through zero with an ε₂ under 2, or under 5 if that zero is sharp. The strongest peak of energy loss can lie far higher. Over 8 eV ε₁ often grazes zero, so the plasmon can be many eV wide, and another zero could have counted. Its energy hasn't been tested against measurement."], "structure": {"cell": {"a": 3.637, "b": 4.283, "c": 8.622}, "sites": [["Ta", "2a", 0, 0, 0], ["Nb", "2b", 0, 0.5, 0.2658], ["Au", "2a", 0, 0, 0.5244], ["Zn", "2b", 0, 0.5, 0.7584]], "relaxed_in": "r²SCAN", "starting_structure": "a calculated one from the Alexandria database"}, "values": {"unscreened_plasma_energy_of_free_electrons_eV": 5.15, "least_unscreened_plasma_energy_over_polarisations_eV": 4.33, "polarisation_of_plasmon_and_onset": "along b", "lowest_plasmon_eV": 16.81, "interband_onset_eV": null, "reflectance_percent": {"450 nm": 51, "550 nm": 57, "633 nm": 61, "650 nm": 61}, "permittivity_at_633_nm": {"ε1": -5.7, "ε2": 23}, "interband_ε2": {"0.5 eV": 64, "0.75 eV": 66, "1 eV": 54, "1.25 eV": 44, "1.5 eV": 30, "2 eV": 22, "3 eV": 16, "5 eV": 12}, "plasmonic_quality_−ε1/ε2_at_633_nm": 0.25, "colour_CIELAB": {"L*": 81, "a*": 0, "b*": 6, "C*": 6}, "sunlight_absorbed_by_an_opaque_piece_percent": 36, "daylight_through_a_10_nm_film_percent": 22, "width_of_hyperbolic_range_eV": 0.0, "absorption_of_a_small_sphere_in_water_um2_per_um3": {"400 to 700 nm": 15, "700 to 1350 nm": 3.9}, "mean_interband_ε2_from_800_to_2500_nm": 52}, "ground_state": {"method": "r²SCAN", "program": "dft", "energy_above_hull_meV_per_atom": 85, "magnetic_order": "none"}, "notes_on_the_results": {"notes": ["The free electrons' plasma energy is 5.15 eV (5.5 along a, 5.5 along b and 4.3 along c). The plasmon is given for light polarised along b, where the crystal conducts best. That polarisation's ε₁ first rises through zero at 2.38 eV, but with an ε₂ of 17 that is too damped to count as a plasmon. The lowest zero that is sharp, or has little loss, is the plasmon at 16.81 eV.", "For light polarised along b, the ε₂ of the transitions between bands is already over 1 at 0.3 eV, the lowest energy that is looked at, so no onset is given. A clear window, in which it stays under 1 just above the plasmon, is looked for only where the plasmon lies under 5 eV.", "At 633 nm, depending on the polarisation, it reflects 59% along a, 61% along b and 63% along c, a contrast of 5 points by the unrounded values.", "The absorption of a small sphere of it in water has no strong, clear peak between 0.5 and 5 eV, but rises to 43 μm² per μm³ by 5 eV. The sphere's plasmon needs ε₁ near −3.5 and a small ε₂.", "From 3.24 eV to 4.30 eV, ε₁ is negative for one polarisation and positive for another, and that is the widest of several such stretches. But to count as hyperbolic it has to be larger in size than ε₂ in both, and no such range is 0.05 eV wide. Within that stretch it comes nearest at 3.72 eV, where ε is 0.44 + 12i along a, −3.4 + 15i along b and 2.1 + 11i along c."]}, "run_times": {"this_property": ["r²SCAN single point with independent-particle optics (4 atoms, 864 k-points, 432-point k-mesh for the optics, 61 bands, k·p interpolation between the k-points): 67 s on 4 vCPUs (Intel Xeon)."]}}